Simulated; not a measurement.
{"material": "amorphous SiO₂/largely crystalline HfO₂ with an oxide layer of 50% Sc and 50% Te", "family": "dipole layers between amorphous silica and largely crystalline hafnia", "design": {"dopant": "Sc", "codopant": "Te", "share": 50}, "added_cations_1e14_per_cm2": {"Sc": 3.63, "Te": 3.63}, "method": "Learned potentials made this structure. NEP89 quenched the two films, and PET-MAD relaxed them, and then, with every mass set to 25 u, melted the middle of the stack at 5000 K, held it at 3200 K for 4.5 ps, cooled it to 1400 K in 9 ps and then to 100 K, and relaxed it. r²SCAN at 500 eV (PAW, Γ point, dipole correction) then relaxed it for up to 12 steps, towards 0.12 eV/Å. Atoms tagged 0 stayed where the potentials put them, and those tagged 2 moved as one body. The undoped stacks' and crystalline oxides' values were calculated beforehand in the DFT code, with the same PAW files. A threshold shift is the vacuum step of a blank, which is the same stack with a layer of HfO₂, less this stack's.", "check_against_measurements": "This method missed its check: for six elements, differences between mean shifts were 0.32 V off, where 0.25 was allowed and predicting no change gives 0.44. That supports a large change's direction, and not its size. The other quantities are unchecked. Measured with Sc alone, in other stacks: −0.05 V for a whole film of its oxide, with fixed charge taken out (Adachi et al., ECS Transactions 11(4), 157, 2007). No measured shift was compared for Te.", "limits": "There is no silicon channel, gate metal or fixed charge, and the layer was put at the interface by hand. The potentials have no explicit long-range electrostatics. PET-MAD's energies favour large dipoles more than r²SCAN's do, so it probably exaggerates differences between layers. The slab's free faces can set its gap. The melt's height is fixed by an assumed volume for each oxide, which the added thickness mostly repeats.", "note": "This is one small glass. Its step scatters from glass to glass by 0.6 to 1.2 V, depending on the layer, so only the mean of many is a prediction. A state's shares are as the DFT code divides it among the atoms, and another division would give other shares.", "zero_of_the_shifts": "The blank only adds HfO₂ to HfO₂, which should shift nothing, yet its vacuum step lies 0.26 ± 0.05 V from that of the stack with no layer, for an unknown cause. So the zero of these shifts is unsure by about that much, and those from the blank were mostly more negative than the measured ones.", "threshold_shift_of_all_cells_V": {"mean": -0.511, "standard_error": 0.065, "cells": 126, "mean_from_the_stack_with_no_layer": -0.248}, "r2SCAN": {"vacuum_step_hafnia_less_silica_eV": -0.899, "slab_gap_eV": 3.593, "highest_filled_state_shares": {"Si": 0.0, "O": 0.92, "Hf": 0.06, "Sc": 0.01, "Te": 0.02}, "lowest_empty_state_shares": {"Si": 0.01, "O": 0.43, "Hf": 0.04, "Sc": 0.08, "Te": 0.45}, "threshold_shift_V": -0.933, "largest_force_left_eV_per_angstrom": 0.542, "dopants": {"Sc": {"effective_coordination_number": 5.42, "oxygen_bond_angstrom": 2.106, "share_of_its_oxygens_on_Si": 0.18, "share_of_its_oxygens_on_Hf": 0.77}, "Te": {"effective_coordination_number": 3.45, "oxygen_bond_angstrom": 1.933, "share_of_its_oxygens_on_Si": 0.31, "share_of_its_oxygens_on_Hf": 0.46}}, "Si_O_Si_bridges": 42, "oxygens_on_one_Si": 12, "O_O_bonds": 0}, "structure_from_the_learned_potentials": {"cell_angstrom": [10.5, 10.5, 30.0], "elements": "Si O O O O Si O Si O O O O O O O O Si O O O O Si Si O Si Si Si Si O O O O O O O O O Si O O O Si Si O O O Si O Si Si Si Si O O Si O O O O O O O Si Si O O Si Si O Si O O Hf O O O Hf O O Hf O Hf Hf Hf O O O Hf Hf Hf O O O O O O O O O O O Hf O Hf Hf O O O Hf Hf O Hf O Hf O O O O O Hf Hf O O O O O Hf O O O O Hf Hf O Hf O O O O O O O Hf Hf O O O O O Sc O O O O Sc Te O Te O Te O Sc Te O O Sc", "tags": "1111100110011010000000000111011101111111110010011001101101101011000000012121111111212112121212121221222211211111112122222122211122122111222212221111111111111111111111", "positions_angstrom": [[0.054, 9.208, 11.081], [6.347, 4.462, 11.944], [7.076, 10.208, 12.961], [1.704, 5.623, 9.987], [3.931, 0.143, 10.534], [8.188, 0.898, 7.102], [1.486, 5.811, 5.454], [3.952, 1.236, 11.743], [0.017, 6.859, 13.414], [5.612, 6.841, 7.45], [10.018, 4.666, 8.713], [8.432, 3.572, 10.484], [6.498, 8.918, 15.221], [2.063, 1.444, 8.074], [9.051, 9.126, 10.478], [3.98, 1.221, 6.125], [5.26, 0.381, 6.696], [0.76, 6.857, 7.769], [5.217, 0.581, 8.296], [10.128, 4.132, 6.206], [8.543, 2.496, 7.429], [6.962, 6.324, 8.249], [1.515, 7.2, 6.363], [6.756, 0.891, 6.29], [4.861, 9.972, 9.404], [8.934, 6.504, 13.585], [9.486, 2.353, 10.702], [7.985, 1.025, 12.924], [9.312, 0.175, 6.128], [3.956, 0.391, 13.118], [8.606, 5.627, 12.158], [1.478, 3.858, 13.609], [3.102, 7.544, 6.576], [0.082, 9.586, 12.663], [5.289, 2.116, 11.581], [9.257, 0.947, 13.942], [6.294, 9.436, 10.037], [1.423, 2.567, 12.646], [1.094, 10.292, 10.388], [10.305, 1.76, 9.422], [6.928, 5.627, 9.761], [5.918, 3.12, 12.685], [1.259, 4.335, 6.167], [4.125, 8.691, 8.711], [2.694, 2.273, 11.683], [7.865, 5.227, 7.383], [2.407, 1.551, 6.443], [8.8, 5.946, 15.117], [0.165, 0.128, 13.877], [0.943, 5.465, 8.59], [9.067, 4.085, 7.462], [7.798, 9.16, 9.419], [7.183, 2.362, 13.351], [0.387, 9.993, 7.993], [6.74, 8.778, 13.673], [5.262, 3.992, 18.981], [1.448, 0.438, 5.747], [8.612, 1.185, 11.427], [3.105, 8.897, 14.502], [7.754, 7.709, 8.681], [0.115, 2.823, 11.757], [8.077, 10.421, 8.448], [7.625, 4.886, 11.052], [4.261, 3.782, 15.275], [0.643, 8.482, 5.81], [5.111, 9.277, 6.371], [0.287, 9.986, 6.37], [4.492, 8.036, 7.254], [2.027, 2.975, 5.71], [0.948, 0.635, 8.994], [1.867, 4.512, 7.67], [1.35, 1.221, 13.59], [8.406, 9.638, 23.008], [8.664, 2.776, 20.847], [4.526, 9.631, 24.494], [3.242, 9.775, 20.967], [4.929, 0.703, 20.191], [10.1, 7.368, 18.361], [7.249, 8.606, 18.021], [10.097, 7.942, 20.409], [4.664, 7.509, 16.848], [5.285, 5.687, 17.678], [0.572, 0.877, 24.105], [1.522, 4.043, 15.587], [7.291, 0.889, 22.725], [2.792, 6.728, 12.627], [0.781, 7.776, 10.947], [5.823, 0.884, 24.118], [10.4, 4.074, 20.461], [3.164, 6.122, 23.014], [0.542, 9.787, 20.392], [1.717, 9.624, 24.532], [8.41, 6.701, 20.695], [4.526, 6.126, 24.496], [5.605, 9.29, 20.363], [1.718, 6.122, 24.533], [8.466, 9.423, 20.76], [6.971, 6.138, 24.546], [1.721, 2.623, 24.532], [3.323, 0.936, 19.005], [4.576, 4.382, 22.531], [0.574, 7.875, 24.109], [4.572, 0.879, 22.533], [0.573, 4.374, 24.108], [1.396, 5.978, 18.645], [3.115, 2.622, 15.614], [4.529, 2.634, 24.487], [7.869, 1.271, 16.211], [6.342, 2.043, 17.059], [7.056, 8.028, 19.824], [1.716, 4.158, 19.564], [1.943, 0.772, 20.349], [2.512, 7.834, 18.666], [9.769, 1.041, 16.525], [9.819, 0.889, 22.521], [3.259, 2.469, 20.963], [9.823, 7.883, 22.525], [4.576, 7.874, 22.536], [9.776, 9.638, 24.479], [5.822, 4.384, 24.12], [8.409, 6.138, 23.014], [3.457, 9.808, 16.859], [7.294, 7.886, 22.728], [6.972, 2.635, 24.54], [6.968, 9.635, 24.538], [7.274, 5.744, 17.682], [3.62, 4.31, 20.157], [7.645, 2.884, 18.39], [2.045, 0.874, 22.717], [9.777, 6.132, 24.487], [6.109, 2.279, 20.701], [8.407, 2.638, 23.01], [3.162, 9.625, 23.015], [9.821, 0.584, 18.357], [9.145, 5.988, 17.189], [0.494, 2.13, 20.405], [9.82, 4.386, 22.525], [2.049, 7.873, 22.724], [7.294, 4.391, 22.73], [2.045, 4.374, 22.719], [0.769, 5.552, 16.719], [9.779, 2.634, 24.481], [5.825, 7.882, 24.123], [3.162, 2.626, 23.01], [0.267, 2.698, 16.246], [0.602, 6.209, 20.557], [5.488, 3.873, 16.344], [5.924, 0.631, 18.395], [3.334, 5.36, 18.265], [9.415, 0.744, 20.24], [7.969, 7.789, 13.351], [5.458, 6.783, 19.458], [5.379, 8.133, 12.922], [5.224, 0.872, 15.817], [3.471, 0.56, 15.154], [1.11, 6.118, 11.874], [3.357, 5.093, 15.48], [3.543, 8.589, 12.71], [9.774, 4.726, 18.705], [2.838, 8.062, 16.699], [3.283, 6.11, 20.936], [3.983, 7.921, 20.368], [7.063, 3.725, 19.952], [4.819, 3.481, 13.798], [0.372, 10.179, 15.405], [5.829, 9.484, 16.932]]}, "structure_after_r2SCAN": {"cell_angstrom": [10.5, 10.5, 30.0], "elements": "Si O O O O Si O Si O O O O O O O O Si O O O O Si Si O Si Si Si Si O O O O O O O O O Si O O O Si Si O O O Si O Si Si Si Si O O Si O O O O O O O Si Si O O Si Si O Si O O Hf O O O Hf O O Hf O Hf Hf Hf O O O Hf Hf Hf O O O O O O O O O O O Hf O Hf Hf O O O Hf Hf O Hf O Hf O O O O O Hf Hf O O O O O Hf O O O O Hf Hf O Hf O O O O O O O Hf Hf O O O O O Sc O O O O Sc Te O Te O Te O Sc Te O O Sc", "tags": "1111100110011010000000000111011101111111110010011001101101101011000000012121111111212112121212121221222211211111112122222122211122122111222212221111111111111111111111", "positions_angstrom": [[0.003, 9.153, 11.034], [6.27, 4.318, 11.834], [6.912, 10.102, 12.942], [1.679, 5.6, 9.998], [3.784, 0.118, 10.409], [8.188, 0.898, 7.102], [1.486, 5.811, 5.454], [3.781, 1.186, 11.641], [-0.204, 6.774, 13.357], [5.612, 6.841, 7.45], [10.018, 4.666, 8.713], [8.352, 3.47, 10.364], [6.207, 8.532, 15.053], [2.063, 1.444, 8.074], [9.002, 9.116, 10.461], [3.98, 1.221, 6.125], [5.26, 0.381, 6.696], [0.76, 6.857, 7.769], [5.217, 0.581, 8.296], [10.128, 4.132, 6.206], [8.543, 2.496, 7.429], [6.962, 6.324, 8.249], [1.515, 7.2, 6.363], [6.756, 0.891, 6.29], [4.861, 9.972, 9.404], [8.706, 6.408, 13.404], [9.413, 2.288, 10.71], [7.832, 0.904, 12.881], [9.312, 0.175, 6.128], [3.751, 0.256, 12.952], [8.52, 5.525, 11.986], [1.364, 3.773, 13.76], [3.102, 7.544, 6.576], [-0.013, 9.504, 12.615], [5.172, 1.979, 11.4], [9.099, 0.83, 13.919], [6.279, 9.446, 10.046], [1.299, 2.551, 12.712], [1.058, 10.24, 10.371], [10.295, 1.733, 9.451], [6.842, 5.58, 9.706], [5.776, 2.973, 12.52], [1.259, 4.335, 6.167], [4.125, 8.691, 8.711], [2.541, 2.254, 11.686], [7.865, 5.227, 7.383], [2.407, 1.551, 6.443], [8.325, 5.779, 14.849], [0.021, 0.041, 13.814], [0.943, 5.465, 8.59], [9.067, 4.085, 7.462], [7.771, 9.162, 9.409], [6.986, 2.222, 13.301], [0.387, 9.993, 7.993], [6.516, 8.614, 13.511], [4.451, 3.75, 18.638], [1.448, 0.438, 5.747], [8.506, 1.121, 11.408], [2.821, 8.773, 14.236], [7.754, 7.709, 8.681], [-0.029, 2.793, 11.826], [8.077, 10.421, 8.448], [7.532, 4.771, 10.938], [4.106, 3.434, 15.035], [0.643, 8.482, 5.81], [5.111, 9.277, 6.371], [0.287, 9.986, 6.37], [4.492, 8.036, 7.254], [2.027, 2.975, 5.71], [0.948, 0.635, 8.994], [1.867, 4.512, 7.67], [1.203, 1.135, 13.562], [7.375, 9.26, 22.652], [7.72, 2.388, 20.537], [3.494, 9.253, 24.138], [2.26, 9.462, 20.547], [4.024, 0.375, 19.846], [9.34, 7.094, 18.105], [6.584, 8.248, 17.84], [9.163, 7.595, 20.13], [3.974, 7.233, 16.538], [4.519, 5.313, 17.245], [-0.46, 0.499, 23.749], [1.416, 3.951, 15.802], [6.26, 0.511, 22.369], [2.643, 6.623, 12.573], [0.668, 7.694, 10.919], [4.792, 0.506, 23.763], [9.524, 3.753, 20.173], [2.132, 5.744, 22.658], [-0.413, 9.396, 20.239], [0.685, 9.246, 24.177], [7.449, 6.296, 20.393], [3.494, 5.748, 24.14], [4.664, 8.93, 20.031], [0.687, 5.744, 24.177], [7.522, 9.102, 20.446], [5.94, 5.76, 24.191], [0.69, 2.245, 24.176], [2.527, 0.684, 18.597], [3.544, 4.004, 22.175], [-0.458, 7.497, 23.754], [3.54, 0.501, 22.177], [-0.458, 3.997, 23.753], [0.606, 5.686, 18.428], [2.944, 2.365, 15.451], [3.497, 2.256, 24.132], [7.754, 0.824, 16.294], [6.015, 1.526, 16.788], [6.119, 7.636, 19.569], [0.828, 3.808, 19.287], [0.987, 0.454, 19.805], [1.774, 7.476, 18.251], [9.678, 0.858, 16.464], [8.787, 0.511, 22.165], [2.321, 2.077, 20.598], [8.792, 7.505, 22.17], [3.545, 7.496, 22.18], [8.745, 9.26, 24.123], [4.791, 4.006, 23.765], [7.378, 5.76, 22.658], [2.925, 9.551, 16.635], [6.262, 7.508, 22.372], [5.94, 2.258, 24.185], [5.937, 9.258, 24.182], [6.488, 5.517, 17.296], [2.758, 3.88, 19.8], [6.922, 2.645, 18.194], [1.014, 0.496, 22.361], [8.746, 5.755, 24.131], [5.103, 2.04, 20.394], [7.376, 2.261, 22.654], [2.13, 9.247, 22.66], [9.898, 0.486, 18.325], [8.395, 5.755, 16.912], [-0.368, 1.843, 20.422], [8.789, 4.008, 22.169], [1.018, 7.495, 22.368], [6.262, 4.013, 22.374], [1.014, 3.996, 22.363], [0.149, 5.391, 16.448], [8.748, 2.256, 24.125], [4.793, 7.504, 23.767], [2.13, 2.248, 22.655], [0.14, 2.519, 16.173], [-0.33, 5.858, 20.305], [5.335, 3.358, 16.07], [5.265, 0.296, 18.159], [2.395, 4.756, 17.735], [8.599, 0.398, 20.076], [7.766, 7.692, 13.085], [4.525, 6.454, 19.056], [5.173, 8.058, 12.667], [4.931, 0.394, 15.515], [3.091, 0.333, 14.958], [0.961, 6.033, 11.86], [3.426, 4.862, 15.418], [3.345, 8.49, 12.474], [9.009, 4.442, 18.338], [2.196, 7.871, 16.347], [2.317, 5.723, 20.481], [3.071, 7.595, 20.015], [6.157, 3.426, 19.689], [4.556, 3.302, 13.51], [0.272, 10.032, 15.323], [5.236, 9.063, 16.656]]}, "run_times": ["melt and quench of 2 cells with the learned potential PET-MAD, 64 runs (166 atoms): 2,055 to 4,814 s each on 4 vCPUs (AMD EPYC, Intel Xeon).", "r²SCAN relaxation, 128 runs (166 atoms): 116 to 928 s each on 16 vCPUs (AMD EPYC, Intel Xeon).", "HSE06 single point, 4 runs (166 atoms): 445 to 542 s each on 16 vCPUs (AMD EPYC)."]}